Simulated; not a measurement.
{"formula": "Nb5SnB2", "space_group": "I4/mcm", "property": "Mössbauer parameters", "of": {"nucleus": "119Sn"}, "method": {"name": "r²SCAN", "program": "dft", "known_error": "In our tests its isomer shifts missed 27 measured ones by 0.12 mm/s on average, and its splittings were typically a quarter off, and too large for tin(II)."}, "notes": ["The parameters are for atoms at rest. Velocities are for the γ ray of 23.87 keV. The splitting has the sign of eQVzz, for the excited level's tabulated quadrupole moment Q of −132 mb (Stone, IAEA, INDC(NDS)-0833, 2021).", "The isomer shift is against CaSnO₃ or SnO₂, from the density at the nucleus by a straight line that is fitted to the measured shifts of 27 sites. How well it ranks similar crystals hasn't been tested.", "Spin–orbit coupling is left out, which can move the gradients at and beside Sn. In our tests it moved some heavy elements' by next to nothing, and Bi's in Bi₂Se₃ by over half."], "values": {"sites": {"Sn": {"isomer_shift_mm_per_s": 1.6, "quadrupole_splitting_mm_per_s": -0.38, "Vzz_1e21_V_per_m2": 4.62, "asymmetry": 0, "Vzz_axis": "along c (towards a neighbouring Nb)"}}}, "structure": {"cell": {"a": 6.387, "c": 12.084}, "sites": [["Nb", "4c", 0, 0, 0], ["Nb", "16l", 0.1653, 0.6653, 0.129], ["Sn", "4a", 0, 0, 0.25], ["B", "8h", 0.3805, 0.8805, 0]], "relaxed_in": "r²SCAN", "starting_structure": "a calculated one from the Alexandria database"}, "ground_state": {"method": "r²SCAN", "program": "dft", "energy_above_hull_meV_per_atom": 57, "magnetic_order": "none"}, "notes_on_the_results": {"notes": ["By Löwdin's projections, Sn's valence shell holds 1.19 s and 3.07 p electrons, of which the p orbital along the axis of Vzz holds 0.98 electrons, and the two across it 1.04 each on average. These counts move charge from anions to cations, so they compare only between sites with like neighbours, and to about 0.03 electron. In our tests an imbalance of under 0.2 electron followed the gradient poorly. In a few test crystals an s electron was worth about +3.6 mm/s of shift, and a p electron −0.4."]}, "run_times": {"this_property": ["r²SCAN single point with electric field gradients (16 atoms, 800 k-points): 17 s on 16 vCPUs (AMD EPYC).", "r²SCAN single point with electric field gradients (16 atoms, 392 k-points): 18 s on 4 vCPUs (AMD EPYC).", "r²SCAN single point (16 atoms, 392 k-points): 29 s on 4 vCPUs (AMD EPYC).", "Together these used 7.7 vCPU-minutes."]}}